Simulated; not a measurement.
{"title": "CH₃* + H* → CH₄(g), at two bonded surface atoms (Ga–CH₃ and P–H) on In₀.₅Ga₀.₅P(110)", "sort": "recombinative desorption", "process": "epitaxy on In₀.₅Ga₀.₅P from the vapour, or its doping, pretreatment or contamination", "equation": "CH₃* + H* → CH₄(g)", "surface": "In₀.₅Ga₀.₅P(110): unreconstructed, and the face of cleavage rather than the usual one of growth. It is clean but for the reacting site. The site is two bonded surface atoms (Ga and P), of which the first bears CH₃ and the second H. In the equation, * marks a group on the surface.", "series": [{"series": "recombinative desorption, as the crystal changes (reaction: CH₃* + H* → CH₄(g); face: (110); cover of the other sites: none; site: two bonded surface atoms)", "what_changes": "the crystal", "here": "In₀.₅Ga₀.₅P, at two bonded surface atoms (Ga–CH₃ and P–H)"}, {"series": "recombinative desorption, as the reaction changes (crystal: In₀.₅Ga₀.₅P; face: (110); cover of the other sites: none; site: two bonded surface atoms)", "what_changes": "the reaction", "here": "CH₃* + H* → CH₄(g), at two bonded surface atoms (Ga–CH₃ and P–H)"}], "method": {"slab": "The slab has 5 atomic layers, and was built at the weighted mean of the r²SCAN+rVV10 lattice constants of GaP and InP. Its atoms are in one fixed random arrangement, apart from the site's, and other arrangements would give other values. Its lowest layer is held, as is the underside's ending of H. The top's reconstruction and cover were chosen, and weren't tested against others. For this record DFT relaxed all but the 24 held atoms of the slab's 77 (Ga₁₅In₁₅P₃₀CH₁₆), in a periodic cell of 12.01 by 11.32 Å at 90° (1.36 nm²) that is 25 Å high.", "dft": "Plane-wave PAW DFT in our DFT code, with a cutoff of 510 eV (around which the plane waves fade out), a 2×2 mesh of k-points shifted from Γ by 0.5 and 0.5 of a step, Gaussian smearing of 0.02 eV and a dipole correction. Each gas is one molecule in a box, at the same cutoff. Structures were converged on r²SCAN+rVV10's own forces, to 0.03 eV/Å unless a doubt says otherwise, by our optimiser, in which a learned potential only chooses the next point. Each energy is then a single point with a search for lower electronic states, magnetic ones included. The values in HSE06-D3(BJ), rev-vdW-DF2, RPBE and ωB97M-V are such single points on r²SCAN+rVV10's structures, and not those methods' own minima or saddles. RPBE has no dispersion term, so can put a state that dispersion binds, as it does a large adsorbed molecule, far too high.", "search": "Paths were searched with the potential PET-MAD (PET-MAD-S 1.6, learned from r²SCAN without spin), with D3(BJ) added. From 1 choice of reacting atoms it relaxed 95 poses with the bonds half made, tried to climb from 1 of them to saddles, and drove the bonds from 10 other starts, and found 10 paths, repeats included. One of the lowest paths was then tried in DFT. Each saddle has a negative curvature in DFT, and was followed down on both sides. A lower path, or another reaction altogether, may exist.", "zero_point_terms": "They are harmonic, from the vibrations of 11 atoms at and around the reacting bonds, with all the others held. Each is for r²SCAN+rVV10's own states, and needn't suit a method whose value is between others.", "warnings": "The optimiser's points go through the program's interface for dynamics, which can warn of a trajectory's energy whenever the search jumps to an unrelated structure. A real change of electronic state at a given structure shows against its single point, and is then listed as a doubt."}, "known_errors": ["This sort of step missed our check against measurements. Against 6 measured barriers to the desorption of H₂ from Si, Ge and diamond, and of HCl and HBr from Ge, with zero-point terms added and the lowest of our mechanisms for each, r²SCAN+rVV10 was off by 0.33 eV on average (15% of their mean size), and too high in 4. On the same structures the error was 0.34 eV (15%) in HSE06-D3(BJ), 0.43 eV (19%) in rev-vdW-DF2, 0.49 eV (21%) in RPBE. Of 8 differences over 0.3 eV between those cases, r²SCAN+rVV10 had the right sign in 8, and was off by 0.63 eV (39%) on average. Most of the references rest on desorption peaks with an assumed prefactor, and are uncertain by about 15%. The largest misses, on diamond, are each for one mechanism. ", "In 94 random steps of this kind, a second search with two to four times the tries found a path more than 0.1 eV lower, or one with no barrier, in 6, where barriers averaged 1.0 eV. Six slower ones hadn't ended, and neither search can find a mechanism that wasn't among its routes.", "On our structures, mostly of non-metals, VASP's single points repeated 133 of r²SCAN+rVV10's barriers to 0.008 eV on average (1% of their mean size), and 159 reaction energies to 0.012 eV (1%). A finer k-mesh moved such values by under 0.01 eV on average (under 1%), and by 0.17 eV at most.", "Energies are electronic ones, extrapolated to no smearing, with no zero-point, thermal or entropy terms and no spin–orbit coupling. They hold for this slab and coverage, and the slab's size wasn't varied for this case."], "doubts": ["Some of these results are doubtful; see the notes after them."], "reacting_bonds": {"site_and_mechanism": "the two groups join and leave", "bonds_to_form": ["C74–H73"], "bonds_to_break": ["Ga8–C74", "P4–H73"]}, "outcome": "One saddle was found on the path.", "values": [{"quantity": "barrier", "definition": "The energy of the saddle less that of the surface before the step. The path itself starts 0.56 eV above the latter, and no barrier between those two was calculated.", "eV": {"r²SCAN+rVV10": 1.75, "HSE06-D3(BJ)": 1.84, "rev-vdW-DF2": 1.68, "RPBE": 1.7, "ωB97M-V": 2.02}, "agreement": "The slab's 4 methods with dispersion span 0.34 eV, or 19% of r²SCAN+rVV10's value.", "zero_point_term_to_add_eV": {"r²SCAN+rVV10": -0.09}}, {"quantity": "reverse barrier", "definition": "The energy of the saddle less that of the path's end.", "eV": {"r²SCAN+rVV10": 1.84, "HSE06-D3(BJ)": 1.91, "rev-vdW-DF2": 1.83, "RPBE": 1.96, "ωB97M-V": 2.11}, "agreement": "The slab's 4 methods with dispersion span 0.28 eV, or 15% of r²SCAN+rVV10's value.", "zero_point_term_to_add_eV": {"r²SCAN+rVV10": -0.13}}, {"quantity": "reaction energy", "definition": "The energy of the products apart less that of the surface before the step. It's negative where the step releases energy. The surface after is the lowest of 2 relaxed forms.", "eV": {"r²SCAN+rVV10": 0.09, "HSE06-D3(BJ)": 0.15, "rev-vdW-DF2": -0.01, "RPBE": -0.42, "ωB97M-V": 0.12}, "agreement": "The slab's 4 methods with dispersion lie on both sides of zero, and span 0.16 eV. RPBE, without dispersion, has the opposite sign to r²SCAN+rVV10.", "zero_point_term_to_add_eV": {"r²SCAN+rVV10": 0.02}}, {"quantity": "reaction energy before anything leaves", "definition": "The energy of the path's end less that of the surface before the step.", "eV": {"r²SCAN+rVV10": -0.09, "HSE06-D3(BJ)": -0.07, "rev-vdW-DF2": -0.15, "RPBE": -0.26, "ωB97M-V": -0.09}, "agreement": "The slab's 4 methods with dispersion agree on the sign, and span 0.08 eV. RPBE, without dispersion, has the same sign as r²SCAN+rVV10.", "zero_point_term_to_add_eV": {"r²SCAN+rVV10": 0.04}}, {"quantity": "desorption energy of what leaves", "definition": "The energy of the products apart less that of the path's end. It includes the surface's relaxation afterwards, and no barrier to it was searched for.", "eV": {"r²SCAN+rVV10": 0.18, "HSE06-D3(BJ)": 0.22, "rev-vdW-DF2": 0.14, "RPBE": -0.16, "ωB97M-V": 0.21}, "agreement": "The slab's 4 methods with dispersion agree on the sign, and span 0.08 eV, or 44% of r²SCAN+rVV10's value. RPBE, without dispersion, has the opposite sign to r²SCAN+rVV10.", "zero_point_term_to_add_eV": {"r²SCAN+rVV10": -0.03}}], "rate_constants": {"about": "log₁₀ of rates in s⁻¹ over one saddle at one site, by harmonic transition-state theory. Each takes its method's energies, and r²SCAN+rVV10's quantum vibrations of the atoms that the zero-point terms cover, with those under 50 cm⁻¹ raised to that. The spread is that of the methods with dispersion. It isn't the whole error, since tunnelling, other paths, anharmonic motion and the other atoms' entropy are left out. None is given where a barrier is too low for the theory, or from a molecule that the method binds by under 3kT. They haven't been checked against measurements, and aren't rates of growth or etching.", "tables": [{"of": "From the surface before the step over the saddle.", "rates": [{"celsius": 400, "log10_per_second": {"r²SCAN+rVV10": 0.5, "HSE06-D3(BJ)": -0.1, "rev-vdW-DF2": 1.0, "RPBE": 0.9, "ωB97M-V": -1.5}, "spread_in_decades": 2.5}, {"celsius": 550, "log10_per_second": {"r²SCAN+rVV10": 2.8, "HSE06-D3(BJ)": 2.3, "rev-vdW-DF2": 3.2, "RPBE": 3.2, "ωB97M-V": 1.2}, "spread_in_decades": 2.0}, {"celsius": 700, "log10_per_second": {"r²SCAN+rVV10": 4.4, "HSE06-D3(BJ)": 4.0, "rev-vdW-DF2": 4.8, "RPBE": 4.7, "ωB97M-V": 3.0}, "spread_in_decades": 1.8}]}, {"of": "Backwards from the path's end over the saddle. The molecule can desorb instead, so this doesn't rank gases by how readily they react.", "rates": [{"celsius": 400, "log10_per_second": {"r²SCAN+rVV10": null, "HSE06-D3(BJ)": -2.4, "rev-vdW-DF2": null, "RPBE": null, "ωB97M-V": -3.9}}]}]}, "states": {"about": "All of these are r²SCAN+rVV10's, unless a key names another method. An atom's number is its place in the cell, and a bonded neighbour is any atom within about 1.3 times the sum of the covalent radii, which at a saddle can be a mere contact. Energies count from the surface before the step, with any arriving gas far away. An imaginary wavenumber is from DFT's curvature along a direction that the optimiser's model gave, so its size is a lower limit. Stiff vibrations are the harmonic ones above 1300 cm⁻¹, of the atoms around the reacting bonds alone. A slab's gap and edges are those of the whole thin slab at its k-points, surface states and underside included, so they aren't the material's own. Those points omit Γ, so they can overstate even the slab's gap, and serve only to compare states. Where a molecule has no bound empty level, its LUMO is a state of its box. The dipole is the whole cell's, and is positive where its positive end is on top.", "in_order": [{"state": "the surface before the step", "is": "a minimum", "energy_eV": 0.0, "lengths_Å": {"C74–H73": 3.86, "Ga8–C74": 1.97, "P4–H73": 1.42}, "stiff_vibrations_per_cm": [1444, 1451, 2399, 3016, 3111, 3112], "bonded_neighbours_Å": {"P4": "H73 1.42, Ga8 2.44, In7 2.50, In16 2.57", "Ga8": "C74 1.97, P5 2.37, P20 2.42, P4 2.44", "H73": "P4 1.42", "C74": "H77 1.09, H75 1.09, H76 1.09, Ga8 1.97"}, "bader_charges_e": {"P4": -0.14, "Ga8": 1.04, "H73": -0.49, "C74": -0.4}, "gap_eV": {"r²SCAN+rVV10": 1.93, "HSE06-D3(BJ)": 2.39}, "band_edges_from_the_vacuum_eV": {"r²SCAN+rVV10": {"highest_filled": -5.52, "lowest_empty": -3.58}, "HSE06-D3(BJ)": {"highest_filled": -5.75, "lowest_empty": -3.37}}, "dipole_e_Å": 0.02}, {"state": "the path's start", "is": "a minimum", "energy_eV": 0.56, "lengths_Å": {"C74–H73": 3.96, "Ga8–C74": 1.96, "P4–H73": 1.42}}, {"state": "the saddle", "is": "a saddle", "energy_eV": 1.75, "lengths_Å": {"C74–H73": 1.58, "Ga8–C74": 2.13, "P4–H73": 1.7}, "angles_deg": {"Ga8–C74–H73": 53, "P4–H73–C74": 171}, "imaginary_wavenumber_per_cm": 1128, "stiff_vibrations_per_cm": [1426, 1440, 1476, 2981, 3077, 3138], "bonded_neighbours_Å": {"P4": "H73 1.70, In7 2.49, In16 2.57, Ga8 2.62", "Ga8": "H73 1.74, C74 2.13, P5 2.32, P20 2.35, P4 2.62", "H73": "P4 1.70, Ga8 1.74", "C74": "H77 1.09, H76 1.09, H75 1.10, Ga8 2.13"}, "bader_charges_e": {"P4": -0.74, "Ga8": 0.98, "H73": 0.05, "C74": -0.41}, "gap_eV": {"r²SCAN+rVV10": 1.9, "HSE06-D3(BJ)": 2.35}, "dipole_e_Å": 0.0}, {"state": "the path's end", "is": "a minimum", "energy_eV": -0.09, "lengths_Å": {"C74–H73": 1.09, "Ga8–C74": 3.2, "P4–H73": 3.12}, "stiff_vibrations_per_cm": [1320, 1332, 1547, 1550, 3015, 3109, 3129, 3150], "bonded_neighbours_Å": {"P4": "Ga8 2.31, In7 2.48, In16 2.56", "Ga8": "P4 2.31, P5 2.33, P20 2.35", "H73": "C74 1.09", "C74": "H77 1.09, H76 1.09, H73 1.09, H75 1.09"}, "bader_charges_e": {"P4": -0.81, "Ga8": 0.84, "H73": -0.01, "C74": -0.01}, "gap_eV": {"r²SCAN+rVV10": 1.88, "HSE06-D3(BJ)": 2.32}, "dipole_e_Å": -0.01}, {"state": "the surface after the step", "is": "a minimum", "bonded_neighbours_Å": {"P4": "Ga8 2.31, In7 2.48, In16 2.56", "Ga8": "P4 2.31, P5 2.32, P20 2.34"}, "bader_charges_e": {"P4": -0.8, "Ga8": 0.81}, "gap_eV": {"r²SCAN+rVV10": 1.87, "HSE06-D3(BJ)": 2.31}, "band_edges_from_the_vacuum_eV": {"r²SCAN+rVV10": {"highest_filled": -5.66, "lowest_empty": -3.8}, "HSE06-D3(BJ)": {"highest_filled": -5.88, "lowest_empty": -3.57}}, "dipole_e_Å": -0.1}, {"state": "the leaving gas", "is": "a molecule of CH₄", "lengths_Å": {"C74–H73": 1.09}, "bonded_neighbours_Å": {"H73": "C74 1.09", "C74": "H75 1.09, H77 1.09, H73 1.09, H76 1.09"}, "bader_charges_e": {"H73": 0.0, "C74": 0.02}, "homo_lumo_gap_eV": {"r²SCAN+rVV10": 9.73, "HSE06-D3(BJ)": 10.18}}]}, "structures": {"about": "Positions in Å of the reacting groups and the atoms that hold them, with the vacuum along +z. The slab is periodic in its plane, so two bonded atoms may be printed a cell apart. The minima and saddles are r²SCAN+rVV10's.", "the path's start": "P4 2.16 4.49 15.22; P5 5.84 3.96 15.60; In7 -0.21 5.35 15.10; Ga8 4.30 5.74 15.52; In16 2.02 2.69 13.41; P20 4.07 7.16 13.54; H73 2.20 5.33 14.07; C74 4.16 6.74 17.21; H75 5.05 7.37 17.34; H76 3.28 7.37 17.20; H77 4.10 6.03 18.04", "the saddle": "P4 2.12 4.08 15.74; P5 5.86 3.96 15.58; In7 0.02 5.24 15.11; Ga8 4.22 5.54 15.16; In16 2.06 2.82 13.51; P20 4.01 7.15 13.46; H73 2.96 5.43 16.34; C74 3.89 6.52 17.02; H75 4.76 7.18 16.89; H76 3.02 7.16 17.13; H77 4.05 5.91 17.90", "the path's end": "P4 2.17 4.14 15.70; P5 5.86 4.00 15.56; In7 0.05 5.27 15.09; Ga8 4.03 5.31 14.96; In16 2.02 2.79 13.53; P20 4.02 7.16 13.51; H73 3.51 6.23 17.58; C74 4.31 6.96 17.69; H75 4.80 7.15 16.73; H76 3.88 7.90 18.04; H77 5.05 6.59 18.39"}, "notes_on_the_results": {"doubts": ["The path's start lies 0.56 eV above the surface before the step. No path up to it was converged, so a higher saddle may lie there."]}, "run_times": ["relaxations with the learned potential PET-MAD and D3(BJ) (77 atoms): 33 s on 8 vCPUs (AMD EPYC).", "search for the step's paths with the learned potential PET-MAD and D3(BJ) (77 atoms): 844 s on 16 vCPUs (AMD EPYC).", "r²SCAN+rVV10 relaxation in our DFT code, with the learned potential PET-MAD choosing the steps, 3 runs (72 to 77 atoms): 38 to 187 s each on 16 vCPUs (AMD EPYC, Intel Xeon).", "r²SCAN+rVV10 single point in our DFT code, with a search for lower electronic states, 7 runs (72 to 77 atoms): 86 to 185 s each on 16 vCPUs (AMD EPYC, Intel Xeon).", "r²SCAN+rVV10 search for saddles and their ends in our DFT code, with the learned potential PET-MAD choosing the steps (77 atoms): 1,008 s on 16 vCPUs (Intel Xeon).", "r²SCAN+rVV10 relaxation of a molecule in our DFT code, with the learned potential PET-MAD choosing the steps (5 atoms): 31 s on 8 vCPUs (Intel Xeon).", "r²SCAN+rVV10 single point of a molecule in our DFT code, with a search for lower electronic states (5 atoms): 43 s on 8 vCPUs (Intel Xeon).", "rev-vdW-DF2 single point of a molecule in our DFT code, with a search for lower electronic states (5 atoms): 28 s on 8 vCPUs (Intel Xeon).", "RPBE single point of a molecule in our DFT code, with a search for lower electronic states (5 atoms): 13 s on 8 vCPUs (Intel Xeon).", "HSE06-D3(BJ) single point of a molecule in our DFT code, with a search for lower electronic states (5 atoms): 27 s on 8 vCPUs (Intel Xeon).", "ωB97M-V single point of a molecule in our DFT code, with a search for lower electronic states (5 atoms): 33 s on 8 vCPUs (AMD EPYC).", "rev-vdW-DF2 single point in our DFT code, with a search for lower electronic states (77 atoms): 52 s on 16 vCPUs (AMD EPYC 9R45).", "RPBE single point in our DFT code, with a search for lower electronic states (77 atoms): 146 s on 16 vCPUs (Intel Xeon).", "HSE06-D3(BJ) single point in our DFT code, with a search for lower electronic states (77 atoms): 620 s on 16 vCPUs (Intel Xeon).", "ωB97M-V single point in our DFT code, with a search for lower electronic states (77 atoms): 2,512 s on 16 vCPUs (Intel Xeon).", "rev-vdW-DF2 single points on 3 structures in our DFT code, with a search for lower electronic states (77 atoms): 460 s on 16 vCPUs (Intel Xeon).", "RPBE single points on 3 structures in our DFT code, with a search for lower electronic states (77 atoms): 121 s on 16 vCPUs (AMD EPYC).", "HSE06-D3(BJ) single points on 3 structures in our DFT code, with a search for lower electronic states (77 atoms): 2,125 s on 16 vCPUs (Intel Xeon).", "ωB97M-V single points on 3 structures in our DFT code, with a search for lower electronic states (77 atoms): 6,920 s on 16 vCPUs (Intel Xeon).", "r²SCAN+rVV10 force constants by finite differences in our DFT code, 4 runs (72 to 77 atoms): 474 to 1,814 s each on 16 vCPUs (AMD EPYC, Intel Xeon).", "r²SCAN+rVV10 force constants by finite differences in our DFT code (5 atoms): 54 s on 8 vCPUs (AMD EPYC)."]}